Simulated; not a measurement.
{"formula": "Mn3GaN", "space_group": "Pm-3m", "property": "surface energy and work function", "of": {"face": "(1 1 0)", "termination": "half a plane of Mn, with MnGaN at 1.41 Å beneath it as cut"}, "method": {"name": "r²SCAN on a slab", "program": "dft", "known_error": "In our r²SCAN tests on four faces of Fe and Ni, work functions were 0.25 to 1.0 eV too low, and Fe's mean surface energy matched measurement; other magnets' are untested."}, "notes": ["The slab was started in the crystal's magnetic order, and no other was tried at the face.", "The surface stress is rough: in our test on one face of a metal, it went from 0.8 to 1.9 N/m with the mesh and the thickness.", "The moments are sizes, for each element's outermost atoms, however deep those lie. Each is within a sphere whose radius is about 0.4 of its atom's shortest bond, so a change in that bond at the face changes the value by that alone.", "The cut leaves half of one plane on each side, and a face that ends in a whole plane can have very different values.", "The cut breaks 26.7 Mn–Ga (2.82 Å), 26.7 Mn–Mn (2.82 Å) and 8.9 Mn–N (1.99 Å) bonds per nm², for the two new faces together.", "The slab is bare and stoichiometric. A learned potential (PET-OMat) chose its cut and starting positions, from which r²SCAN relaxed it. A reconstruction may have been missed, and no other thickness was tried.", "The remaining notes are on the crystal's structure and ground state.", "r²SCAN can give a metal moments that are too large, or that the real one lacks, and can choose the wrong order.", "r²SCAN's large moments on Mn made several metals' volumes over 5% too large in our tests."], "caution": "The crystal's structure or ground state is in some doubt; see the notes after the results.", "structure": {"cell": {"a": 3.985}, "sites": [["Mn", "3c", 0, 0.5, 0.5], ["Ga", "1a", 0, 0, 0], ["N", "1b", 0.5, 0.5, 0.5]], "relaxed_in": "r²SCAN", "starting_structure": "a measured one from the Crystallography Open Database", "slab": {"atoms": 40, "thickness_A": 11.3, "surface_cell": {"a": 5.63, "b": 7.98, "gamma": 90.0}}}, "values": {"surface_energy_J_per_m2": 1.46, "work_function_eV": 3.94, "tensile_surface_stress_averaged_over_directions_N_per_m": 0.9, "outer_atoms_move_out_from_slab_middle_A": {"Mn": -0.2}, "moment_within_spheres_of_topmost_atoms_μB": {"Mn": 3.39}, "their_moment_within_spheres_in_the_crystal_μB": {"Mn": 3.14}}, "ground_state": {"method": "r²SCAN", "program": "dft", "energy_above_hull_meV_per_atom": 0, "magnetic_order": "ferrimagnetic"}, "notes_on_the_results": {"notes": ["Another cut of this face gives 1.53 J/m², as the mean of its two sides.", "The remaining notes are on the crystal's structure and ground state.", "Its volume ends 7% larger than in the measured structure from which it began, which is beyond the usual error.", "A non-collinear magnetic order, of which none was calculated, is likely to be lower."]}, "run_times": {"this_property": ["The learned potential PET-OMat, first guess at the structure, which DFT may not use (5 atoms): 9 s on 4 vCPUs (AMD EPYC).", "The learned potential PET-OMat, screening and relaxations of candidate slabs, 3 runs (at most 96 atoms): from 43 s (1 face) to 98 s (7 faces) on 16 vCPUs, summing to 3.2 min.", "r²SCAN relaxation in a fixed cell, 5 runs (spin-polarised, cell with vacuum): from 30 s (15 atoms, 100 k-points, 5 steps) to 3.2 min (50 atoms, 28 k-points, 6 steps) on 16 vCPUs (AMD EPYC), summing to 7.0 min.", "r²SCAN single point, 7 runs (spin-polarised): from 36 s (15 atoms, 196 k-points, cell with vacuum) to 3.4 min (50 atoms, 60 k-points, cell with vacuum) on 16 vCPUs (AMD EPYC), summing to 9.1 min.", "r²SCAN single point, 3 runs (5 atoms, spin-polarised): from 34 s (3,332 k-points) to 92 s (2,900 k-points) on 4 vCPUs (AMD EPYC), summing to 3.0 min.", "Together these used 5.3 vCPU-hours.", "These runs were for 5 cuts of its faces together."]}}